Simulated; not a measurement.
{"formula": "InTeCl", "space_group": "P2_1/c", "property": "large polarons", "method": {"name": "r²SCAN+rVV10, by Fröhlich's model and Feynman's solution of it, from the band masses, the Born charges and the vibrations at Γ, with the response to a field in r²SCAN", "program": "dft", "known_error": "In our tests on six simple semiconductors and halides, the electrons' coupling lay within 20% of the value that follows from measurements in five (listed by Devreese, arXiv:cond-mat/0004497) and was half of it in CuCl (whose measured phonon we took from memory), and holes, edges of d or f bands and compounds of Pb, Bi or Po weren't tested."}, "notes": ["Spin–orbit coupling is left out. Where an edge is made of the levels of In or Te, other than s levels, it can change that carrier's mass severalfold, and the other values change with the mass.", "Masses are in electron masses, at the polar phonons' energy from each band edge, and α is the Fröhlich coupling. The model leaves out short-range forces, which can trap a carrier whatever its α.", "Here k is in the reciprocal vectors of the cell that is given.", "The remaining notes are on the crystal's structure and ground state.", "The gap in r²SCAN+rVV10 is typically 20 to 30% too narrow, by our tests.", "With spin–orbit coupling a gap in r²SCAN+rVV10 is usually too narrow, so it needn't be nearer the real one than the gap without."], "caution": "The crystal's structure or ground state is in some doubt; see the notes after the results.", "values": {"electron_frohlich_coupling": null, "electron_polaron_binding_meV": null, "electron_polaron_mass_m_e": null, "hole_frohlich_coupling": null, "hole_polaron_binding_meV": null, "hole_polaron_mass_m_e": null, "mean_longitudinal_polar_phonon_meV": 17}, "structure": {"cell": {"a": 7.413, "b": 14.213, "c": 7.059, "beta": 93.99}, "sites": [["In", "4e", 0.1777, 0.1889, 0.3678], ["In", "4e", 0.2066, 0.0246, 0.8727], ["Te", "4e", 0.1599, -0.0017, 0.2658], ["Te", "4e", 0.3988, 0.1725, 0.7264], ["Cl", "4e", 0.0662, 0.7341, 0.475], ["Cl", "4e", 0.3896, 0.6025, 0.2665]], "relaxed_in": "r²SCAN+rVV10", "starting_structure": "a calculated one from the Materials Project"}, "ground_state": {"method": "r²SCAN+rVV10", "program": "dft", "energy_above_hull_meV_per_atom": 1, "magnetic_order": "none"}, "notes_on_the_results": {"notes": ["ε∞ is 5.92 and ε₀ is 13.1, and 1/ε∞ − 1/ε₀, as a mean over directions, is 0.0885. The longitudinal polar modes that screen most lie between 9 and 37 meV. One mean stands for them only roughly.", "Electrons, at Γ: the conductivity mass is 0.25, and α uses ⟨√m⟩² = 0.26. Summed over the polar modes, α is 1.33, and with a mean phonon of 17 meV the length √(ħ/2mω) is 30.0 Å. The polaron is bound by 22.4 meV, and its mass is 0.32. None of these numbers for the electrons counts as a value, since in r²SCAN+rVV10 another valley at a point near k = (0.1, 0, −0.5), or a flat stretch of the band, lies within 0.05 eV of their edge, and the model leaves that out.", "Holes, at Γ: the conductivity mass is 0.71, and α uses ⟨√m⟩² = 1.1. Summed over the polar modes, α is 2.50, and with a mean phonon of 17 meV the length √(ħ/2mω) is 14.6 Å. The polaron is bound by 43.9 meV, and its mass is 1.9. With the band's anisotropy, the coupling is taken to add to the polaron's mass as α = 4.18 would in a round band. By direction and band, the masses run from about 0.27 to 5.4 or more, so one mass stands for them only roughly. None of these numbers for the holes counts as a value, since in r²SCAN+rVV10 another valley at the zone-boundary point k = (0.5, 0, 0), or a flat stretch of the band, lies within 0.05 eV of their edge, and the model leaves that out.", "The remaining notes are on the crystal's structure and ground state.", "The ground state's band edges weren't searched for again with spin–orbit coupling, so its gap with that may be too wide."]}, "run_times": {"this_property": ["r²SCAN+rVV10 finite-difference Γ-point phonons with their ground state (24 atoms, 24 k-points): 4.9 min on 16 vCPUs (Intel Xeon 6975P-C).", "r²SCAN DFPT permittivity and Born charges with their ground state (24 atoms, 24 k-points, further k-points of its own for the field's response): 63 s on 16 vCPUs (AMD EPYC).", "r²SCAN+rVV10 single point with band energies, 6 runs (24 atoms, 18 k-points): from 6 s (bands at 5 k-points) to 27 s (bands at 105 k-points) on 16 vCPUs, summing to 79 s.", "Together these used 1.9 vCPU-hours."]}}